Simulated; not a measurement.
{"formula": "Si", "space_group": "Cmcm", "property": "point defect", "of": {"defect": "In on Si's site", "site": ["Si", "8f", 0, 0.2427, 0.0549]}, "method": {"name": "r²SCAN supercell at one k-point, searched from several starting structures in PBEsol, corrected for its size, and set against HSE06's band edges", "program": "VASP 6.6.1, with our DFT code for the band edges and the permittivity, and pydefect 0.10.1 for the correction", "known_error": "Twenty-four acceptors' levels were 0.26 eV from measured ones on average, and mostly too deep; formation energies were 0.5 eV off for Schottky and Frenkel pairs, nearly all in halides, and a like calculation of neutral oxygen vacancies was 0.8 eV off."}, "notes": ["Only the nearest neighbours are listed, so longer bonds may be left out."], "caution": "Some of these results are doubtful; see the notes after them.", "values": {"host_band_gap_eV": 1.03, "stable_charges": [0, -1], "transition_levels": [{"charges": "0/-1", "above_valence_band_eV": 0.03, "below_conduction_band_eV": 1.0, "kind": "shallow acceptor"}], "formation_energy_with_fermi_level_at_valence_band_top_eV": {"0": 1.59, "-1": 1.62}, "formation_energy_with_fermi_level_in_mid_gap_eV": 1.11, "growth_for_these_energies": {"favours_the_defect": "most", "chemical_potentials_from_elements_at_0_K_eV": {"In": 0.0, "Si": 0.0}, "in_equilibrium_with": ["the phases into which the crystal would decompose, in its place", "elemental In"]}}, "measured": ["Measured on Si (Fd-3m): defect level above the valence band 0.16 eV (for In, deep acceptor).", "Measured on Si (diamond, Fd-3m): defect level above the valence band 0.16 eV (for In, acceptor).", "Measured on Si (Fd-3m): defect level above the valence band 156.9 meV, or 0.1569 eV (for In, acceptor, substitutional, optical, limit of p3/2 line series, low temperature, infrared absorption)."], "structure": {"cell": {"a": 3.83, "b": 10.719, "c": 12.685}, "sites": [["Si", "8f", 0, 0.0287, 0.0906], ["Si", "8f", 0, 0.2427, 0.0549], ["Si", "8f", 0, 0.4287, 0.1573]], "relaxed_in": "r²SCAN", "starting_structure": "a calculated one from the Materials Project"}, "ground_state": {"method": "r²SCAN", "program": "our DFT code", "energy_above_hull_meV_per_atom": 110, "magnetic_order": "none"}, "notes_on_the_results": {"notes": ["Charges from +1 to −1 were calculated, in a supercell of 60 atoms whose images lie 10.7 Å apart. There, at one mean-value k-point, away from Γ, VASP relaxed eight defect structures with PBEsol, and then, with r²SCAN, the best at each charge that the defect held. A relaxation stops, often at its first step in the second functional, once it is predicted to gain under 4 meV more in the first or 8 meV in the second, and that gain is counted. One that runs out of steps may have up to 50 meV left. The size correction (after Kumagai and Oba) uses a static permittivity of 10.4 to 12.9 by axis. Of three sites it is on the one that is lowest at a charge of −1, by 0.02 and 0.10 eV in PBEsol. Its other charges were started only there, and on another site its levels may differ.", "Aligned by the mean electrostatic potential, HSE06's valence-band top lies 0.24 eV below r²SCAN's, and its conduction-band bottom 0.08 eV above r²SCAN's, whose gap is 0.71 eV with the supercell's settings. Unless it is said below, a deep level stays put while those edges move, so its depth changes by that edge's shift.", "The level (0/−1) is shallow: no deeper state of its hole was found by a search that began in PBEsol, and a hydrogen-like model with a calculated band mass of 0.31 free-electron masses binds it by roughly 0.032 eV.", "At a charge of −1, it has 4 Si at 2.47 to 2.60 Å, where Si had 4 Si at 2.34 to 2.38 Å.", "These energies put the crystal 110 meV per atom above its competing phases of other formulas, so it is taken as level with them, which narrows the chemical potentials' range or fixes them.", "With the Fermi level at the valence-band top, the formation energy is 2.04 eV at a charge of +1. By these runs that charge is never stable, and in a larger cell the defect may not keep it.", "No growth is in equilibrium with so unstable a crystal. Its own atoms' chemical potentials are on average 0.11 eV higher than those that are used, and one element's may be several times that, which would shift the formation energies, but not the levels.", "The remaining notes are on the crystal's structure and ground state.", "Another structure of this formula, a measured one (COD 4104917) in space group Fd-3m, lies 110 meV per atom below the crystal.", "At its size, the gap in r²SCAN is typically 20 to 40% too narrow, by our tests, and can be under half the real one."]}, "run_times": {"this_property": ["Our DFT code, r²SCAN single point (12 atoms, 40 k-points): 6 s on 4 vCPUs (AMD EPYC).", "Our DFT code, HSE06 single point with band energies (12 atoms, 96 k-points, bands at 2 k-points): 2.2 min on 16 vCPUs (AMD EPYC).", "Our DFT code, r²SCAN single point with band energies (12 atoms, 96 k-points, bands at 4 k-points): 9 s on 4 vCPUs (AMD EPYC).", "Our DFT code, r²SCAN DFPT Γ-point phonons, permittivity and Born charges with their ground state (12 atoms, 180 k-points, 640-point k-mesh for the density and further k-points of its own for the field's response): 2.1 min on 16 vCPUs (AMD EPYC).", "pydefect, finite-size charge corrections, 8 runs: 2 s each on 4 vCPUs (Intel Xeon), summing to 16 s.", "Its runs, timed or not, include those on the perfect crystal, and any on an element, but not those behind its hull of competing phases."]}}